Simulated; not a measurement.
{"material": "amorphous SiO₂/largely crystalline HfO₂ with an oxide layer of Y, at 10.9×10¹⁴ cations/cm²", "family": "thinner and thicker dipole layers between amorphous silica and largely crystalline hafnia", "design": {"dopant": "Y", "codopant": null, "share": 50, "cations": 12}, "added_cations_1e14_per_cm2": {"Y": 10.88}, "method": "Learned potentials made this structure. NEP89 quenched the two films, and PET-MAD relaxed them, and then, with every mass set to 25 u, melted the middle of the stack at 5000 K, held it at 3200 K for 4.5 ps, cooled it to 1400 K in 9 ps and then to 100 K, and relaxed it. r²SCAN at 500 eV (PAW, Γ point, dipole correction) then relaxed it for up to 12 steps, towards 0.12 eV/Å. Atoms tagged 0 stayed where the potentials put them, and those tagged 2 moved as one body. The undoped stacks' and crystalline oxides' values were calculated beforehand in the DFT code, with the same PAW files. A threshold shift is the vacuum step of a blank, which is the same stack with a layer of HfO₂, less this stack's. The blank's layer has as many cations as this one. What HSE06 adds to the blank is taken from a blank with eight. No cell was tested for whether bonds still join the silica to the hafnia.", "check_against_measurements": "At this dose the method failed its check. With La, Al and Y, mean shifts from the blank were 0.37 V off, where predicting no shift gives 0.29, though the three came out in the measured order. From the stack with no layer, which wasn't the check's zero, they were 0.20 V off. The measured values were interpolated or scaled from other doses, and the other elements and quantities are unchecked at this one. Measured with Y alone, in other stacks: −0.14 V for 0.1 nm of its oxide, and −0.22 V for 0.7 nm (Zheng et al., IEEE Transactions on Electron Devices, 2022).", "limits": "There is no silicon channel, gate metal or fixed charge, and the layer was put at the interface by hand. The potentials have no explicit long-range electrostatics. PET-MAD's energies favour large dipoles more than r²SCAN's do, so it probably exaggerates differences between layers. The slab's free faces can set its gap. The melt's height is fixed by an assumed volume for each oxide, which the added thickness mostly repeats.", "note": "This is one small glass. Its step scatters from glass to glass by 0.6 to 1.2 V, depending on the layer, so only the mean of many is a prediction. A state's shares are as the DFT code divides it among the atoms, and another division would give other shares.", "zero_of_the_shifts": "The blank only adds HfO₂ to HfO₂, which should shift nothing, yet its vacuum step lies 0.41 ± 0.05 V from that of the stack with no layer, for an unknown cause. So the zero of these shifts is unsure by about that much, and those from the blank were mostly more negative than the measured ones.", "threshold_shift_of_all_cells_V": {"mean": -0.667, "standard_error": 0.079, "cells": 128, "mean_from_the_stack_with_no_layer": -0.257}, "r2SCAN": {"vacuum_step_hafnia_less_silica_eV": -0.152, "slab_gap_eV": 3.738, "highest_filled_state_shares": {"O": 0.95, "Si": 0.0, "Hf": 0.04, "Y": 0.0}, "lowest_empty_state_shares": {"O": 0.63, "Si": 0.19, "Hf": 0.01, "Y": 0.17}, "threshold_shift_V": -0.916, "largest_force_left_eV_per_angstrom": 0.063, "dopants": {"Y": {"effective_coordination_number": 5.17, "oxygen_bond_angstrom": 2.256, "share_of_its_oxygens_on_Si": 0.42, "share_of_its_oxygens_on_Hf": 0.65}}, "Si_O_Si_bridges": 40, "oxygens_on_one_Si": 16, "O_O_bonds": 0}, "structure_from_the_learned_potentials": {"cell_angstrom": [10.5, 10.5, 31.0], "elements": "O O Si O Si O Si O O O O Si O Si O O Si O O O O O O Si O O O O Si O O O Si Si Si O O Si O O Si O Si O O Si Si O O Si O Si Si O Si Si O O O O O O O O O O O Si O O Si Si Hf O O Hf O Hf Hf O O O O O O Hf O Hf O O O O O Hf Hf O Hf Hf O O Hf Hf O O Hf Hf Hf O O Hf O Hf O O O O O O Hf Hf O O O Hf O Hf O O O O O O O O O O O O Hf O O O Hf Hf O O O O Y O O Y O O Y Y O Y O O Y O O O O Y O Y Y Y O Y O Y", "tags": "111000110001001010101111110011110111101001001100010100001011100110110101222222112212222211212222122111211211212111222212121211211121111121121121111111111111111111111111111111", "positions_angstrom": [[7.413, 3.425, 10.76], [5.262, 4.607, 9.975], [0.367, 5.645, 12.211], [10.055, 2.446, 9.187], [4.059, 4.326, 6.236], [10.076, 6.903, 8.028], [4.324, 7.198, 10.716], [1.372, 3.715, 16.524], [9.13, 8.247, 6.15], [6.52, 6.773, 7.991], [8.006, 0.011, 6.082], [1.751, 8.033, 11.364], [5.602, 4.932, 6.171], [1.937, 6.441, 5.929], [1.536, 6.814, 12.455], [5.473, 0.71, 6.819], [7.535, 6.956, 14.596], [7.048, 4.171, 8.223], [7.297, 7.049, 12.843], [9.766, 10.467, 7.935], [8.79, 0.494, 10.428], [5.411, 8.009, 9.88], [1.234, 9.472, 11.867], [3.541, 1.904, 9.567], [5.224, 2.145, 9.51], [9.075, 9.097, 12.208], [3.003, 5.303, 5.391], [2.064, 6.485, 7.554], [6.77, 1.372, 13.718], [7.449, 9.557, 16.943], [2.966, 3.395, 9.905], [3.377, 6.181, 9.829], [3.913, 1.186, 6.663], [8.423, 7.653, 11.781], [6.345, 3.424, 9.528], [2.687, 0.992, 10.661], [0.294, 6.159, 16.273], [9.46, 9.825, 6.445], [4.826, 6.46, 12.029], [7.665, 1.368, 8.276], [1.809, 9.397, 6.186], [7.908, 7.784, 10.229], [6.841, 5.403, 7.168], [6.835, 9.361, 8.195], [3.302, 8.35, 11.179], [9.232, 0.172, 11.927], [6.793, 7.977, 9.05], [0.389, 10.054, 5.661], [3.007, 0.001, 5.953], [4.073, 0.218, 13.964], [3.948, 2.685, 5.944], [3.725, 4.704, 9.317], [1.074, 7.456, 8.389], [0.328, 6.162, 5.624], [9.141, 1.09, 8.951], [9.542, 6.713, 6.502], [9.397, 0.328, 18.79], [3.537, 4.511, 7.717], [4.053, 9.137, 13.951], [4.916, 4.906, 14.082], [1.044, 7.621, 9.983], [3.166, 1.264, 8.108], [1.465, 8.93, 7.749], [0.177, 1.101, 12.068], [0.595, 4.717, 10.928], [2.218, 7.992, 5.424], [2.665, 0.804, 13.255], [0.056, 7.585, 17.081], [8.254, 5.712, 6.388], [4.162, 0.852, 15.473], [6.946, 0.243, 7.325], [1.797, 0.494, 11.94], [9.843, 8.831, 25.172], [2.839, 2.334, 23.603], [8.088, 4.738, 25.599], [8.092, 0.924, 24.084], [9.837, 2.336, 23.6], [4.59, 0.924, 24.087], [6.248, 7.092, 21.269], [6.488, 10.486, 19.106], [2.839, 7.581, 23.587], [1.091, 9.976, 25.604], [0.686, 2.197, 19.885], [8.094, 9.98, 25.605], [9.841, 5.054, 23.784], [6.342, 8.832, 25.176], [6.34, 10.308, 23.795], [1.092, 6.169, 24.067], [8.627, 8.08, 14.82], [7.858, 1.007, 21.912], [4.588, 9.979, 25.609], [2.585, 0.01, 19.933], [9.846, 7.582, 23.584], [2.841, 3.587, 25.185], [6.34, 3.59, 25.18], [8.089, 2.294, 25.556], [2.889, 5.971, 20.721], [9.839, 3.588, 25.182], [9.842, 10.308, 23.788], [4.195, 5.892, 19.114], [2.637, 2.014, 20.849], [9.92, 7.437, 21.496], [4.592, 2.292, 25.56], [2.169, 3.911, 21.268], [6.102, 0.331, 21.047], [1.091, 0.923, 24.082], [0.279, 4.211, 20.338], [3.932, 4.329, 16.902], [1.091, 7.533, 25.542], [8.067, 9.134, 18.824], [1.091, 4.732, 25.6], [2.205, 5.502, 17.255], [4.606, 6.092, 21.911], [1.082, 6.214, 21.9], [6.341, 5.055, 23.779], [8.094, 7.539, 25.538], [6.336, 2.334, 23.6], [2.843, 5.052, 23.786], [2.629, 9.459, 21.597], [8.092, 6.172, 24.065], [2.931, 7.916, 20.435], [4.592, 4.736, 25.601], [6.81, 7.481, 19.266], [2.84, 8.83, 25.175], [6.699, 4.925, 20.436], [10.347, 1.903, 17.907], [1.086, 2.289, 25.557], [4.263, 0.808, 21.862], [8.057, 6.56, 22.019], [0.688, 9.025, 21.496], [6.343, 7.585, 23.586], [6.503, 5.145, 17.498], [5.552, 8.938, 21.322], [3.373, 6.87, 16.268], [9.122, 7.526, 17.891], [9.038, 3.457, 21.149], [4.594, 7.538, 25.538], [1.517, 0.924, 17.411], [7.205, 3.408, 21.687], [2.841, 10.306, 23.791], [9.813, 6.026, 20.105], [1.351, 0.863, 22.036], [4.591, 6.171, 24.065], [5.811, 0.273, 16.967], [6.916, 0.677, 15.163], [1.703, 5.127, 19.148], [8.236, 0.897, 12.989], [9.541, 6.525, 11.842], [9.72, 3.183, 11.092], [6.052, 2.393, 20.504], [3.488, 2.495, 19.11], [9.977, 4.214, 15.488], [4.47, 9.358, 17.477], [6.082, 7.216, 15.311], [5.965, 4.022, 15.721], [8.958, 10.112, 15.518], [8.725, 8.984, 20.726], [4.13, 7.021, 14.223], [7.893, 5.364, 14.838], [5.366, 0.831, 13.08], [5.207, 3.857, 18.931], [9.51, 1.966, 16.071], [5.613, 2.25, 17.25], [9.659, 3.836, 18.378], [1.361, 7.496, 18.061], [9.923, 0.473, 21.056], [0.023, 4.615, 13.412], [2.329, 9.455, 18.041], [6.227, 4.817, 12.465], [3.104, 2.319, 16.902], [0.19, 9.07, 16.438], [8.222, 5.562, 18.771], [6.82, 2.977, 13.75], [5.217, 7.132, 17.54]]}, "structure_after_r2SCAN": {"cell_angstrom": [10.5, 10.5, 31.0], "elements": "O O Si O Si O Si O O O O Si O Si O O Si O O O O O O Si O O O O Si O O O Si Si Si O O Si O O Si O Si O O Si Si O O Si O Si Si O Si Si O O O O O O O O O O O Si O O Si Si Hf O O Hf O Hf Hf O O O O O O Hf O Hf O O O O O Hf Hf O Hf Hf O O Hf Hf O O Hf Hf Hf O O Hf O Hf O O O O O O Hf Hf O O O Hf O Hf O O O O O O O O O O O O Hf O O O Hf Hf O O O O Y O O Y O O Y Y O Y O O Y O O O O Y O Y Y Y O Y O Y", "tags": "111000110001001010101111110011110111101001001100010100001011100110110101222222112212222211212222122111211211212111222212121211211121111121121121111111111111111111111111111111", "positions_angstrom": [[7.42, 3.465, 10.736], [5.253, 4.629, 9.95], [0.384, 5.703, 12.155], [10.055, 2.446, 9.187], [4.059, 4.326, 6.236], [10.076, 6.903, 8.028], [4.301, 7.244, 10.643], [1.408, 3.931, 16.455], [9.13, 8.247, 6.15], [6.52, 6.773, 7.991], [8.006, 0.011, 6.082], [1.748, 8.1, 11.348], [5.602, 4.932, 6.171], [1.937, 6.441, 5.929], [1.552, 6.866, 12.418], [5.473, 0.71, 6.819], [7.561, 7.142, 14.518], [7.048, 4.171, 8.223], [7.295, 7.201, 12.784], [9.766, 10.467, 7.935], [8.759, 0.481, 10.396], [5.386, 8.053, 9.811], [1.277, 9.524, 11.922], [3.544, 1.917, 9.561], [5.22, 2.164, 9.504], [9.121, 9.164, 12.15], [3.003, 5.303, 5.391], [2.064, 6.485, 7.554], [6.805, 1.546, 13.634], [7.427, 9.726, 16.808], [2.958, 3.404, 9.901], [3.354, 6.2, 9.79], [3.913, 1.186, 6.663], [8.454, 7.732, 11.747], [6.336, 3.442, 9.528], [2.7, 0.986, 10.625], [0.35, 6.386, 16.126], [9.46, 9.825, 6.445], [4.843, 6.533, 11.94], [7.665, 1.368, 8.276], [1.809, 9.397, 6.186], [7.92, 7.789, 10.2], [6.841, 5.403, 7.168], [6.835, 9.361, 8.195], [3.289, 8.405, 11.093], [9.242, 0.239, 11.89], [6.793, 7.977, 9.05], [0.389, 10.054, 5.661], [3.007, 0.001, 5.953], [4.108, 0.401, 13.874], [3.948, 2.685, 5.944], [3.716, 4.713, 9.316], [1.074, 7.456, 8.389], [0.328, 6.162, 5.624], [9.141, 1.09, 8.951], [9.542, 6.713, 6.502], [9.45, 0.549, 18.598], [3.537, 4.511, 7.717], [4.086, 9.323, 13.809], [4.98, 5.072, 14.0], [1.014, 7.693, 9.976], [3.166, 1.264, 8.108], [1.465, 8.93, 7.749], [0.189, 1.154, 11.996], [0.59, 4.826, 10.829], [2.218, 7.992, 5.424], [2.671, 0.975, 13.207], [0.106, 7.805, 16.932], [8.254, 5.712, 6.388], [4.204, 1.049, 15.366], [6.946, 0.243, 7.325], [1.808, 0.558, 11.923], [9.846, 9.187, 24.972], [2.843, 2.69, 23.403], [8.092, 5.094, 25.399], [8.095, 1.28, 23.884], [9.841, 2.692, 23.4], [4.594, 1.28, 23.887], [6.244, 7.45, 21.118], [6.55, 10.786, 18.958], [2.843, 7.938, 23.387], [1.094, 10.332, 25.404], [0.658, 2.494, 19.731], [8.098, 10.336, 25.405], [9.845, 5.41, 23.584], [6.345, 9.188, 24.976], [6.343, 10.664, 23.595], [1.096, 6.525, 23.867], [8.647, 8.268, 14.732], [7.872, 1.348, 21.718], [4.591, 10.335, 25.41], [2.646, 0.346, 19.78], [9.85, 7.938, 23.384], [2.845, 3.943, 24.985], [6.344, 3.946, 24.98], [8.092, 2.65, 25.356], [2.862, 6.308, 20.53], [9.843, 3.944, 24.982], [9.846, 10.664, 23.588], [4.06, 6.18, 18.82], [2.658, 2.331, 20.712], [9.924, 7.757, 21.305], [4.596, 2.648, 25.36], [2.131, 4.224, 21.126], [6.122, 0.647, 20.882], [1.094, 1.279, 23.882], [0.289, 4.504, 20.175], [3.981, 4.548, 16.71], [1.094, 7.889, 25.343], [8.109, 9.38, 18.674], [1.095, 5.088, 25.4], [2.291, 5.75, 17.145], [4.578, 6.453, 21.699], [1.102, 6.57, 21.719], [6.344, 5.411, 23.579], [8.097, 7.896, 25.338], [6.34, 2.69, 23.4], [2.846, 5.408, 23.586], [2.652, 9.779, 21.423], [8.095, 6.528, 23.865], [2.906, 8.245, 20.22], [4.596, 5.092, 25.401], [6.811, 7.774, 19.123], [2.844, 9.186, 24.975], [6.596, 5.256, 20.294], [10.402, 2.148, 17.755], [1.09, 2.645, 25.357], [4.283, 1.168, 21.694], [8.06, 6.877, 21.819], [0.694, 9.341, 21.237], [6.346, 7.941, 23.386], [6.508, 5.43, 17.376], [5.459, 9.278, 21.139], [3.414, 7.115, 16.1], [9.173, 7.781, 17.756], [8.938, 3.841, 20.843], [4.598, 7.895, 25.338], [1.559, 1.148, 17.283], [7.156, 3.738, 21.508], [2.844, 10.663, 23.591], [9.841, 6.336, 19.933], [1.362, 1.166, 21.846], [4.595, 6.527, 23.865], [5.847, 0.516, 16.886], [6.949, 0.907, 15.096], [1.654, 5.392, 18.996], [8.256, 0.994, 12.93], [9.541, 6.581, 11.843], [9.732, 3.279, 11.064], [6.01, 2.702, 20.342], [3.446, 2.842, 18.959], [9.995, 4.406, 15.468], [4.494, 9.617, 17.376], [6.102, 7.417, 15.191], [6.024, 4.227, 15.644], [8.997, 10.316, 15.43], [8.671, 9.303, 20.606], [4.161, 7.197, 14.09], [7.927, 5.555, 14.754], [5.4, 1.016, 12.988], [5.177, 4.156, 18.767], [9.569, 2.143, 15.919], [5.638, 2.5, 17.148], [9.627, 4.109, 18.089], [1.413, 7.725, 17.91], [9.932, 0.752, 20.883], [0.046, 4.636, 13.314], [2.358, 9.687, 17.95], [6.295, 4.957, 12.416], [3.131, 2.544, 16.752], [0.25, 9.28, 16.267], [8.213, 5.793, 18.684], [6.89, 3.144, 13.645], [5.258, 7.429, 17.362]]}, "run_times": ["melt and quench of 2 cells with the learned potential PET-MAD, 64 runs (174 atoms): 2,222 to 5,512 s each on 4 vCPUs (AMD EPYC, Intel Xeon).", "r²SCAN relaxation, 128 runs (174 atoms): 111 to 937 s each on 16 vCPUs (AMD EPYC, Intel Xeon).", "HSE06 single point, 4 runs (174 atoms): 446 to 554 s each on 16 vCPUs (AMD EPYC)."]}